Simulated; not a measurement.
{"formula": "La2O2(CN2)", "space_group": "P6_3/mmc", "property": "spin–orbit splittings at the band edges", "method": {"name": "r²SCAN with spin–orbit coupling", "program": "dft", "known_error": "In our tests on 11 semiconductors with no atom heavier than tellurium, r²SCAN's split-off energies were typically 5% under the measured ones (in Carrier and Wei, arXiv:cond-mat/0403409), while its gaps are usually too narrow, and its spin splittings have had only one test against measurement (Sakano et al., arXiv:1205.3005)."}, "notes": ["The bands, and so the gap, were made self-consistent with spin–orbit coupling, with no atom moved.", "The crystal has an inversion, which with time reversal keeps every level twofold, so no band's spins are split.", "Coordinates of k are in the reciprocal axes of the conventional cell.", "The remaining notes are on the crystal's structure and ground state.", "The gap in r²SCAN is typically 20 to 30% too narrow, by our tests."], "structure": {"cell": {"a": 3.997, "c": 16.827}, "sites": [["La", "4f", "1/3", "2/3", 0.0913], ["C", "2b", 0, 0, 0.25], ["O", "4f", "1/3", "2/3", 0.5517], ["N", "4e", 0, 0, 0.177]], "relaxed_in": "r²SCAN", "starting_structure": "a guess, made by putting other elements into another crystal's structure, and relaxing or resizing it with learned potentials"}, "values": {"r²SCAN_gap_without_the_coupling_eV": 4.05, "r²SCAN_gap_with_the_coupling_eV": 4.04, "valence_top_at": "near k = (0.08, 0.06, 0)", "conduction_bottom_at": "K", "valence_spin_splitting_meV": 0, "valence_spin_splitting_coefficient_α_eV_Å": 0, "conduction_spin_splitting_meV": 0, "conduction_spin_splitting_coefficient_α_eV_Å": 0}, "ground_state": {"method": "r²SCAN", "program": "dft", "energy_above_hull_meV_per_atom": 0, "magnetic_order": "none"}, "notes_on_the_results": {"notes": ["Without the coupling, neither edge is a threefold level that lies clear of the other bands, so no split-off energy is given."]}, "run_times": {"this_property": ["r²SCAN+SOC single point with band energies (14 atoms, 72 k-points, with a search for the band edges over many further k-points): 13 s on 16 vCPUs (AMD EPYC)."]}}